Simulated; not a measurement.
{"formula": "TiFe6Ge6", "space_group": "P6/mmm", "property": "optical response and colour of a metal", "method": {"name": "r²SCAN", "program": "dft", "known_error": "In our tests on 21 metals, its reflectance near 633 nm missed the measured one by 4 percentage points in the median, but by 19 to 28 in copper, TiN and AuAl₂, and in an earlier test by 38 in VN."}, "notes": ["The spectrum is that of independent particles, without local fields or spin–orbit coupling. The free electrons' damping isn't calculated, but taken as 0.1 eV. The transitions between bands are smeared by 0.1 eV, and their lifetimes, which would smooth peaks and dips, are left out.", "A reflectance is a flat surface's at normal incidence, and the colour is that of its mirror reflection in daylight. They and ε are means over polarisations. The film is free-standing and has that mean ε, and the sunlight is AM1.5G. The sphere is far smaller than the wavelength, and a value for a range is a mean over photon energy.", "These are the figures of the magnetic order that is given, and can change much with that order. The plasma energy and colour can be far off if the moments are false.", "The remaining notes are on the crystal's structure and ground state.", "r²SCAN puts the magnetic metals Cr, Fe and Co too low in energy beside many of their compounds, so one that has been made can seem unstable, most of all where that element is among its competing phases.", "r²SCAN can give a metal moments that are too large, or that the real one lacks, and can choose the wrong order."], "caution": "Some of these results are doubtful; see the notes after them.", "structure": {"cell": {"a": 5.024, "c": 8.077}, "sites": [["Ti", "1a", 0, 0, 0], ["Fe", "6i", 0.5, 0, 0.2494], ["Ge", "2c", "1/3", "2/3", 0], ["Ge", "2d", "1/3", "2/3", 0.5], ["Ge", "2e", 0, 0, 0.3308]], "relaxed_in": "r²SCAN", "starting_structure": "a calculated one from the Materials Project"}, "values": {"unscreened_plasma_energy_of_free_electrons_eV": null, "polarisation_of_plasmon_and_onset": "none, as they are those of the mean ε", "lowest_plasmon_eV": null, "interband_onset_eV": null, "reflectance_percent": {"450 nm": 48, "550 nm": 54, "633 nm": 55, "650 nm": 55}, "permittivity_at_633_nm": {"ε1": 4.1, "ε2": 26}, "interband_ε2": {"0.5 eV": 70, "0.75 eV": 49, "1 eV": 46, "1.25 eV": 31, "1.5 eV": 28, "2 eV": 25, "3 eV": 18, "5 eV": 13}, "colour_CIELAB": {"L*": 78, "a*": 0, "b*": 5, "C*": 5}, "sunlight_absorbed_by_an_opaque_piece_percent": 44, "daylight_through_a_10_nm_film_percent": 20, "width_of_hyperbolic_range_eV": 0.0, "absorption_of_a_small_sphere_in_water_um2_per_um3": {"400 to 700 nm": 11, "700 to 1350 nm": 4.1}, "mean_interband_ε2_from_800_to_2500_nm": 44}, "ground_state": {"method": "r²SCAN", "program": "dft", "energy_above_hull_meV_per_atom": 7, "magnetic_order": "antiferromagnetic"}, "notes_on_the_results": {"notes": ["In this method it is a semimetal, whose few free carriers depend on how the Fermi level is smeared. Their plasma energy comes out about 1.0 eV (0.9 across c and 1.3 along c), which is too rough to count as a value, and the plasmon gets none either.", "Up to 8 eV, the mean ε₂ of the transitions between bands has a local peak of 71 at 0.5 eV. It is already over 1 at 0.3 eV, the lowest energy that is looked at, so no onset is given.", "At 633 nm, by axis, ε is 7.3 + 21i across c and −2.4 + 37i along c. Depending on the polarisation, it reflects 50% across c and 64% along c, a contrast of 14 points.", "The absorption of a small sphere of it in water has no strong, clear peak between 0.5 and 5 eV, but rises to 41 μm² per μm³ by 5 eV. The sphere's plasmon needs ε₁ near −3.5 and a small ε₂.", "From 1.91 eV to 2.53 eV, ε₁ is negative for one polarisation and positive for another, and that is the widest of several such stretches. But to count as hyperbolic it has to be larger in size than ε₂ in both, and no such range is 0.05 eV wide. Within that stretch it comes nearest at 2.28 eV, where ε is 6.0 + 20i across c and −6.0 + 23i along c."]}, "run_times": {"this_property": ["r²SCAN single point with independent-particle optics (13 atoms, 600 k-points, 91 empty bands, spin-polarised): 93 min on 16 vCPUs (AMD EPYC)."]}}